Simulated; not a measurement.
{"formula": "In2GeS4", "space_group": "C2/m", "property": "Seebeck coefficient against doping and temperature", "of": {"carriers": "holes"}, "method": {"name": "Boltzmann equation at a constant relaxation time, on HSE06's bands with spin–orbit coupling, as our own script fitted them to its levels and r²SCAN's", "program": "The DFT code and BoltzTraP2 26.3.1", "known_error": "In our tests on 16 doped crystals with gaps under 1 eV in r²SCAN, it missed 66 measured coefficients by 20 μV/K in the median, and nine in ten by under 70."}, "notes": ["BoltzTraP2 interpolated the bands from 595 k-points that symmetry leaves distinct, and misses further points near the edges by about 1 meV.", "Each mass is that of one parabolic band with as many holes and the same conductivity or Seebeck coefficient.", "The values without an axis are for grains of all orientations side by side. In so low a symmetry the axes are the conductivity's principal ones, which are found anew at each doping and temperature.", "While one sign of carrier conducts, the coefficient depends on how the relaxation time changes with energy, and not on its length. The second set of values has scattering in proportion to the density of states, which in doped crystals missed measurements by more, nearly always falling short, and sometimes had the wrong sign.", "The highest power factor is sought among the dopings of 10¹⁷ to 10²¹ per cm³ that give the coefficient the carriers' own sign, and leave the Fermi level within 0.5 eV of the gap.", "Doping only moves the Fermi level in the static crystal's bands, which is crude at 10²¹ per cm³. Phonon drag and polarons are left out, and whether the crystal can be so doped or so heated isn't calculated."], "caution": "Some of these results are doubtful; see the notes after them.", "values": {"net_doping_per_cm3": [1e+18, 1e+19, 1e+20, 1e+21], "seebeck_coefficient_microvolt_per_K": {"300 K": [533, 336, 156, 44], "600 K": [627, 429, 237, 84], "900 K": [660, 482, 287, 114]}, "seebeck_coefficient_with_scattering_by_density_of_states_microvolt_per_K": {"300 K": [472, 277, 106, 15], "600 K": [567, 370, 183, 46], "900 K": [582, 425, 233, 76]}, "seebeck_coefficient_by_axis_microvolt_per_K": {"best conducting": {"300 K": [532, 336, 157, 39], "600 K": [624, 426, 234, 88], "900 K": [656, 476, 281, 118]}, "second": {"300 K": [532, 336, 155, 47], "600 K": [628, 430, 238, 76], "900 K": [668, 485, 290, 105]}, "third": {"300 K": [540, 344, 162, 59], "600 K": [645, 447, 256, 106], "900 K": [630, 507, 312, 137]}}, "conductivity_over_relaxation_time_1e18_per_ohm_m_s": {"300 K": [0.066, 0.66, 6.4, 51], "600 K": [0.06, 0.6, 5.9, 49], "900 K": [0.056, 0.55, 5.4, 46]}, "conductivity_over_relaxation_time_by_axis_1e18_per_ohm_m_s": {"best conducting": {"300 K": [0.097, 0.96, 9.4, 71], "600 K": [0.087, 0.87, 8.5, 69], "900 K": [0.079, 0.78, 7.6, 66]}, "second": {"300 K": [0.091, 0.91, 8.8, 70], "600 K": [0.082, 0.82, 8.0, 67], "900 K": [0.077, 0.76, 7.4, 63]}, "third": {"300 K": [0.011, 0.11, 1.1, 11], "600 K": [0.011, 0.11, 1.1, 11], "900 K": [0.011, 0.11, 1.1, 11]}}, "undoped_seebeck_coefficient_microvolt_per_K": {"600 K": -147, "900 K": -92}, "undoped_seebeck_coefficient_with_scattering_by_density_of_states_microvolt_per_K": {"600 K": -570, "900 K": -354}, "undoped_seebeck_coefficient_by_axis_microvolt_per_K": {"best conducting": {"600 K": -114, "900 K": -42}, "second": {"600 K": 88, "900 K": 57}, "third": {"600 K": -779, "900 K": -548}}, "undoped_conductivity_over_relaxation_time_1e18_per_ohm_m_s": {"600 K": 0.00016, "900 K": 0.012}, "undoped_conductivity_over_relaxation_time_by_axis_1e18_per_ohm_m_s": {"best conducting": {"600 K": 0.00022, "900 K": 0.016}, "second": {"600 K": 0.00017, "900 K": 0.014}, "third": {"600 K": 7.6e-05, "900 K": 0.0063}}, "undoped_carriers_of_each_sign_per_cm3": {"600 K": 1100000000000000.0, "900 K": 9.5e+16}, "fermi_level_below_the_valence_band_top_eV": {"300 K": [-0.09, -0.03, 0.05, 0.23], "600 K": [-0.25, -0.13, 0.0, 0.22], "900 K": [-0.42, -0.24, -0.06, 0.2]}, "conductivity_mass_in_electron_masses": {"300 K": [0.43, 0.43, 0.44, 0.56], "600 K": [0.47, 0.47, 0.48, 0.58], "900 K": [0.51, 0.52, 0.52, 0.61]}, "seebeck_mass_in_electron_masses": {"300 K": [1.4, 1.4, 1.4, 1.5], "600 K": [1.4, 1.4, 1.4, 1.5], "900 K": [1.4, 1.4, 1.4, 1.4]}, "highest_power_factor_over_relaxation_time_1e10_W_per_m_K2_s": {"300 K": 16, "600 K": 40, "900 K": 65}, "doping_at_that_power_factor_per_cm3": {"300 K": 1e+20, "600 K": 3e+20, "900 K": 5e+20}, "seebeck_coefficient_at_that_power_factor_microvolt_per_K": {"300 K": 131, "600 K": 146, "900 K": 155}, "gap_of_these_bands_eV": 1.15}, "structure": {"cell": {"a": 13.735, "b": 3.85, "c": 6.51, "beta": 114.57}, "sites": [["In", "4i", 0.2741, 0, 0.2865], ["Ge", "2a", 0, 0, 0], ["S", "4i", 0.1263, 0, 0.4474], ["S", "4i", 0.3612, 0, 0.007]], "relaxed_in": "r²SCAN", "starting_structure": "a calculated one from the Alexandria database"}, "ground_state": {"method": "r²SCAN", "program": "dft", "energy_above_hull_meV_per_atom": 80, "magnetic_order": "none"}, "notes_on_the_results": {"notes": ["The bands are r²SCAN's, corrected by a fit to HSE06's own levels at 55 k-points. Near the edges the fit misses a point that is left out of it by about 3 meV, on average.", "The bands have a gap of 1.15 eV, against a gap of 0.78 eV in r²SCAN with spin–orbit coupling.", "Within 0.3 eV of their top, the valence bands have maxima at the zone-boundary point k = (1, 0, −0.5) (one valley) and at a point near k = (0, 0.23, 0.5) (2 valleys). Here k is in the reciprocal axes of the conventional cell. Valleys with a barrier of under 15 meV between them count as one.", "The undoped crystal's own electrons and holes change the coefficient by 10 μV/K or more up to 10¹⁸ per cm³ at 900 K, and the second set's often at heavier doping and lower temperature too. Those values hang on the gap, and on giving electrons and holes the same relaxation time.", "The undoped values hang on the gap, and the coefficient above all on the assumption that electrons and holes have the same relaxation time. At 600 and 900 K they hold only for a perfect crystal, since a real one's defects can outnumber so few carriers. At 600 K the coefficient can be tens of μV/K off, since the sums count no state over 18 kT from the Fermi level. At 300 K the gap is too wide for the sums to give them.", "The remaining notes are on the crystal's structure and ground state.", "Another structure of this formula, one built by analogy with a form of PbIn₂S₄, in space group Pnma, lies 38 meV per atom below the crystal.", "At its size, the gap in r²SCAN is typically 20 to 40% too narrow, by our tests, and can be under half the real one."]}, "run_times": {"this_property": ["r²SCAN+SOC single point with band energies, 8 runs (7 atoms, 135 k-points): from 6 s (bands at 4 k-points) to 48 s (bands at 133 k-points) on 16 vCPUs, summing to 2.2 min.", "Gaussian-process model of a hybrid's correction to the bands, 3 runs: 1 to 2 s each on 4 vCPUs, summing to 5 s.", "HSE06+SOC single point with band energies, 2 runs (7 atoms, 45 k-points, light settings): 35 s (bands at 18 k-points) and 1.8 min (bands at 22 k-points) on 16 vCPUs.", "BoltzTraP2, band interpolation and Boltzmann transport (7 atoms, 3 bands, 595 irreducible k-points): 9 s on 4 vCPUs (AMD EPYC).", "BoltzTraP2, band interpolation and search for valleys (7 atoms, 3 bands, 595 irreducible k-points): 8 s on 4 vCPUs (AMD EPYC).", "Together these used 75 vCPU-minutes."]}}